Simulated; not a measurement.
{"formula": "VS2I2", "space_group": "P-1", "property": "effective masses", "method": {"name": "r²SCAN+rVV10 without spin–orbit coupling or phonons, as the bare bands' conductivity masses, averaged over each edge's carriers at 300 K", "program": "The DFT code and BoltzTraP2 26.3.1"}, "notes": ["A carrier's mass is the harmonic mean over directions.", "The distance to the next band is the least at one k-point, among the states within 0.1 eV of the edge.", "Spin–orbit coupling on its heavy atoms can change the masses markedly.", "The moments are held in their order, which a real crystal may have lost at 300 K. Another order, even of nearly the same energy, can halve or double a heavy mass.", "Coordinates of k are in the reciprocal axes of the conventional cell.", "The remaining notes are on the crystal's structure and ground state.", "Without a U, the gap in r²SCAN+rVV10 of a compound with moments on an open d shell can be several times too narrow.", "r²SCAN+rVV10 can choose the wrong magnetic order, or give one to a crystal that really has none."], "caution": "Some of these results are doubtful; see the notes after them.", "values": {"electron_mass_mₑ": 6.9, "electron_masses_by_direction_mₑ": {"at 14° from the normal to the bc plane": 4.1, "at 17° from b": 8.7, "at 16° from [011]": 12}, "electron_mass_within_layers_mₑ": 6.1, "electron_density_of_states_mass_mₑ": 7.6, "effective_density_of_conduction_states_at_300_K_per_cm3": 5.3e+20, "conduction_bottom_at": "zone-boundary point k = (0.5, −0.5, 0.5)", "distance_to_the_next_conduction_band_of_its_spin_eV": 0.17, "hole_mass_mₑ": 3.8, "hole_masses_by_direction_mₑ": {"at 10° from [01−1]": 2.6, "at 7° from [1−1−1]": 4.0, "at 26° from the normal to the ac plane": 6.4}, "hole_mass_within_layers_mₑ": 3.9, "hole_density_of_states_mass_mₑ": 6.3, "effective_density_of_valence_states_at_300_K_per_cm3": 4e+20, "valence_top_at": "zone-boundary point k = (0, 0.5, −0.5)", "distance_to_the_next_valence_band_of_its_spin_eV": 0.05}, "structure": {"cell": {"a": 6.79, "b": 6.773, "c": 7.802, "alpha": 116.99, "beta": 87.25, "gamma": 117.97}, "sites": [["V", "2i", 0.1256, 0.3724, 0.4991], ["S", "2i", 0.0519, 0.6606, 0.7806], ["S", "2i", 0.2222, 0.6794, 0.3909], ["I", "2i", 0.181, 0.179, 0.7393], ["I", "2i", 0.4178, 0.2267, 0.2617]], "relaxed_in": "r²SCAN+rVV10", "starting_structure": "a calculated one, made by putting other elements into a structure from the Materials Project or the Crystallography Open Database and relaxing it with the learned potential PET-OMat"}, "ground_state": {"method": "r²SCAN+rVV10", "program": "dft", "energy_above_hull_meV_per_atom": 44, "magnetic_order": "antiferromagnetic"}, "notes_on_the_results": {"notes": ["HSE06 puts the conduction bottom at zone-boundary point k = (0.5, 0, 0), so the electrons' masses may differ from these.", "HSE06 puts the valence top near k = (−0.33, 0.33, 0.33), so the holes' masses may differ from these."], "on_the_method": {"known_error": "We have no test on magnets or on bands as narrow as its electrons' and holes', whose masses depend strongly on the functional, and whose real carriers often hop as small polarons."}}, "run_times": {"this_property": ["r²SCAN+rVV10 single point with band energies, 5 runs (10 atoms, 168 k-points, spin-polarised): from 51 s (bands at 92 k-points) to 2.4 min (bands at 320 k-points) on 16 vCPUs (Intel Xeon), summing to 9.0 min.", "BoltzTraP2, band interpolation and Boltzmann transport (10 atoms, 10 bands, 623 irreducible k-points): 8 s on 4 vCPUs (Intel Xeon).", "Together these used 2.4 vCPU-hours."]}}